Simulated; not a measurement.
{"formula": "Rb2Cu2Cl5", "space_group": "Ima2", "property": "relaxed structure and formation energy", "method": {"name": "r²SCAN+rVV10", "program": "dft", "known_error": "On compounds with a large volume per atom in our tests, it missed measured formation enthalpies by 0.06 eV per atom and volumes by 1.7% on average. Its competing phases and elements may have used any of our builds. Put on one zero, their energies agreed within 0.13 meV per atom in nine of ten, but about one magnetic run in fifty ended in another state."}, "notes": ["A learned potential took the relaxation's first steps, and DFT finished it. No distortion of lower symmetry was looked for, except any that an order of spins or orbitals brings, so the crystal may be unstable against one.", "The hull is built from a list of measured and predicted phases of these elements, in the same method. Most of those were relaxed by a learned potential and then loosely by DFT, which in a few left the potential's cell as it was.", "In our tests the cohesive energies of 22 transition metals missed by 0.4 eV per atom on average, and a compound carries its elements' errors in proportion.", "The states at the Fermi level are averaged over about 0.1 eV.", "A label such as Cu1 counts that element's sites, in the structure's order.", "The formation energy is relative to bcc Rb, fcc Cu and Cl₂ molecules.", "Our list of phases has no other structure of this formula, so none was compared.", "r²SCAN binds monovalent Cu in halides too weakly against divalent Cu and the metal, by 0.3 to 0.5 eV for each Cu atom in our tests against measurement. So it makes the real CuCl, CuBr and CuI unstable, and halides with less Cu too stable.", "Without a U, r²SCAN+rVV10 can turn an insulating oxide or halide with moments into a metal.", "r²SCAN+rVV10 can give a metal moments that are too large, or that the real one lacks, and can choose the wrong order."], "caution": "Some of these results are doubtful; see the notes after them.", "values": {"formation_energy_eV_per_atom": -1.455, "energy_above_hull_meV_per_atom": 10, "cohesive_energy_eV_per_atom": 3.29, "band_gap_eV": 0.0, "states_at_fermi_level_per_eV_per_atom": 0.33, "unenhanced_sommerfeld_coefficient_mJ_per_K2_per_mol_of_atoms": 0.79, "density_g_per_cm3": 3.38, "volume_Å3_per_atom": 25.93, "magnetic_order": "ferromagnetic", "kind_of_order_is_decided_in_this_method": false, "net_moment_μB_per_formula_unit": 0.65, "dimensions_of_bonding": 3, "is_polar": true, "nearest_neighbours_Å": {"Cu–Cl": 2.26, "Rb–Cl": 3.12}, "neighbours": {"Rb": "9 Cl at 3.12 to 3.48 Å", "Cu1": "6 Cl (4 at 2.34 and 2 at 3.15 Å) [CuCl₄ square]", "Cu2": "4 Cl (2 at 2.26, 1 at 2.32 and 1 at 2.34 Å) [CuCl₄, with angles of 99, 100, 112 and 146°]", "Cl1": "2 Cu at 2.32 and 2.34 Å (119° apart) and 2 Rb at 3.12 Å", "Cl2": "2 Cu at 2.34 Å (180° apart) and 4 Rb at 3.32 Å", "Cl3": "2 Cu at 2.26 and 3.15 Å and 4 Rb at 3.34 to 3.48 Å"}, "lowest_mixture_of_other_formulas": [{"formula": "RbCuCl3", "space_group": "I4/mcm", "share_of_atoms": 0.556, "formation_energy_eV_per_atom": -1.451, "structure_is_from": "the Materials Project"}, {"formula": "Rb2CuCl4", "space_group": "Cmce", "share_of_atoms": 0.389, "formation_energy_eV_per_atom": -1.693, "structure_is_from": "the Materials Project"}, {"formula": "Cu", "share_of_atoms": 0.056}], "energy_above_that_mixture_meV_per_atom": 10}, "structure": {"cell": {"a": 21.223, "b": 6.618, "c": 6.645}, "sites": [["Rb", "8c", 0.1108, 0.0016, 0], ["Cu", "4a", 0, 0, 0.5012], ["Cu", "4b", 0.25, 0.5808, 0.9628], ["Cl", "4b", 0.25, 0.6021, 0.6109], ["Cl", "8c", 0.0003, 0.7496, 0.7508], ["Cl", "8c", 0.1482, 0.0083, 0.5105]], "relaxed_in": "r²SCAN+rVV10", "before_relaxation": {"source": "a calculated one from the Alexandria database", "space_group": "Ima2", "cell": {"a": 22.11, "b": 6.721, "c": 6.744}, "sites": [["Rb", "8c", 0.1131, 0.0006, 0], ["Cu", "4a", 0, 0, 0.4987], ["Cu", "4b", 0.25, 0.5778, 0.9651], ["Cl", "4b", 0.25, 0.6074, 0.618], ["Cl", "8c", 0.0003, 0.7499, 0.7488], ["Cl", "8c", 0.152, 0.0127, 0.5126]]}}, "notes_on_the_results": {"notes": ["Through its 6 Cl, Cu1 shares corners with 6 Cu (Cu–Cl–Cu 161 to 180°). Through its 4 Cl, Cu2 shares corners with 4 Cu (Cu–Cl–Cu 119 to 161°). That count leaves out Rb.", "The relaxed crystal is itself among the listed phases, one from Alexandria.", "The magnetic order is undecided, since the lowest states are too close to rank with confidence."]}, "run_times": {"relaxation_and_ground_state": ["The learned potential PET-MAD, first guess at the structure, which DFT may not use (18 atoms): 9 s on 4 vCPUs (Intel Xeon).", "r²SCAN+rVV10 single point, 2 runs (18 atoms): 30 s (36 k-points, light settings) and 52 s (24 k-points, spin-polarised) on 4 vCPUs (Intel Xeon).", "r²SCAN+rVV10 single point, 20 runs (spin-polarised): from 12 s (18 atoms, 48 k-points, light settings) to 7.8 min (36 atoms, 144 k-points) on 16 vCPUs, summing to 26 min.", "r²SCAN+rVV10 relaxation (18 atoms, 120 k-points, spin-polarised, 5 steps): 46 s on 16 vCPUs (AMD EPYC).", "r²SCAN+rVV10 single point with band energies (18 atoms, 288 k-points, bands at 106 k-points, spin-polarised): 58 s on 16 vCPUs (AMD EPYC).", "Together these used 7.5 vCPU-hours."]}}